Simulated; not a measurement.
{"formula": "ScMoB4", "space_group": "Immm", "property": "orbital make-up of the electronic states", "method": {"name": "r²SCAN, with Löwdin's projections of the states", "program": "our DFT code", "known_error": "In our tests on 61 crystals, our DFT code and VASP agreed within 0.05 eV on a centre and 1 point on a share nine times in ten, but another choice of orbitals often changes a share by 10 to 60% of itself, and typically moves a centre by 0.1 eV, or by 0.3 for an early metal's d and 0.7 for a metal's p."}, "notes": ["Our DFT code projects the states on free atoms' orbitals, made orthogonal by Löwdin's method, and our own script averages over energy, so counts and shares are approximate.", "A shell's centre is the mean energy of the middle 80% of its filled states, over all its element's atoms, and its marks are the means around their 10% and 90% points. Its count includes its share of the bonds, so a formally empty shell has one too.", "Energies are from the Fermi level, and states are counted down to −17 eV. A shell may have gaps between its marks, so its centre is a mean and needn't be a level. Weight in a distant band can pull a mark far out, and the centre too.", "Densities of states are of both spins, and are converged to about 5%, except beside narrow peaks and in dips. Those at the Fermi level are averaged over about 0.1 eV, so beside a steep edge they take in its tail.", "The rest of the states lies in shells that aren't named, such as most elements' outer s, or in no orbital, as between the atoms. Most metals' empty p shells aren't projected on, so their neighbours' counts and shares take in part of that weight.", "The d shell of Sc is wide enough to take in part of the neighbours' states, so its weight in the filled states and at the Fermi level can be too high."], "structure": {"cell": {"a": 3.08, "b": 5.298, "c": 6.701}, "sites": [["Sc", "2a", 0, 0, 0], ["Mo", "2c", 0.5, 0.5, 0], ["B", "8l", 0, 0.3359, 0.2515]], "relaxed_in": "r²SCAN", "starting_structure": "a calculated one from the Open Quantum Materials Database"}, "values": {"filled_shells": {"Sc 3d": {"electrons_per_atom": 2.0, "centre_eV": -3.95, "lower_mark_eV": -9.6, "upper_mark_eV": -1.1}, "Mo 4d": {"electrons_per_atom": 5.1, "centre_eV": -3.73, "lower_mark_eV": -8.4, "upper_mark_eV": -0.6}, "B 2p": {"electrons_per_atom": 2.5, "centre_eV": -5.35, "lower_mark_eV": -10.0, "upper_mark_eV": -2.5}}, "states_at_the_fermi_level_per_eV_per_atom": 0.31, "mean_states_per_eV_per_atom_in_ranges_from_the_fermi_level": {"−1.5 to 0 eV": 0.18, "−0.3 to 0 eV": 0.28, "0 to 0.3 eV": 0.29, "0 to 1.5 eV": 0.28}, "shares_at_the_fermi_level_percent": {"Mo 4d": 62, "B 2p": 23, "Sc 3d": 11, "the rest": 3}, "states_at_the_fermi_level_per_eV_per_atom_of_its_element": {"Sc 3d": 0.21, "Mo 4d": 1.16, "B 2p": 0.11}}, "ground_state": {"method": "r²SCAN", "program": "our DFT code", "energy_above_hull_meV_per_atom": 35, "magnetic_order": "none"}, "notes_on_the_results": {"notes": ["Within 1.5 eV of the Fermi level the density of states, per eV and atom and averaged over about 0.1 eV, is highest (0.40) at the upper end of that range. Within 1.5 eV of the Fermi level it is lowest (0.11) at −0.90 eV."]}, "run_times": {"this_property": ["Our DFT code, r²SCAN single point with density of states (6 atoms, 13×13×13 k-mesh, 25×25×25 k-mesh for the density of states): 20 s on 16 vCPUs (AMD EPYC)."]}}